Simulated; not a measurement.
{"formula": "Mg5Pd2", "space_group": "P6_3/mmc", "property": "dilute substitutional solute", "of": {"solute": "Au"}, "method": {"name": "r²SCAN supercell, relaxed in a fixed cell and corrected for its strain", "program": "dft", "known_error": "In pure non-magnetic metals, plain r²SCAN missed 22 measured heats of solution by 0.13 eV on average and up to 0.5, 32 changes of volume by 0.6 Å³ and up to 3.8, with transition metals' the worst, and 18 bindings with a vacancy by 0.07 eV and up to 0.2, and all three heats at saturation were 0.3 to 0.7 eV too high; no compound was checked."}, "notes": ["One atom of Au took the place of one of Pd or Mg in a supercell of 84 atoms that repeats every 11.9 Å, and the atoms were relaxed in the fixed cell. Each of five unlike sites was calculated.", "An element's sites are numbered in the order in which the structure lists them."], "caution": "The crystal's structure or ground state is in some doubt; see the notes after the results.", "structure": {"cell": {"a": 8.667, "c": 8.125}, "sites": [["Mg", "2a", 0, 0, 0], ["Mg", "6h", 0.5403, 0.0806, 0.25], ["Mg", "12k", 0.1931, 0.3862, 0.0627], ["Pd", "2c", "1/3", "2/3", 0.25], ["Pd", "6h", 0.8772, 0.7544, 0.25]], "relaxed_in": "r²SCAN", "starting_structure": "a measured one from the Crystallography Open Database"}, "values": {"replaces": "Pd", "site": ["Pd", "2c", "1/3", "2/3", 0.25], "heat_of_solution_from_its_element_eV": -1.49, "chemical_potential_of_the_replaced_atom_for_that_heat_from_its_element_eV": -1.46, "heat_of_solution_at_saturation_eV": 0.01, "change_of_volume_Å3_per_solute_atom": 4.2}, "ground_state": {"method": "r²SCAN", "program": "dft", "energy_above_hull_meV_per_atom": 0, "magnetic_order": "none"}, "notes_on_the_results": {"notes": ["Its heat of solution on Pd1 is −1.49 eV, counted from fcc Au (space group Fm-3m), so dissolving it gives off heat. That is for the growth of the host that favours the solute most, with a chemical potential, counted from the element at 0 K, of −1.46 eV for Pd, in equilibrium with solid Mg₂₆Pd₇ (structure by analogy). The heat would be −1.41 eV on Pd2, −0.42 eV on Mg2, −0.42 eV on Mg1 and −0.36 eV on Mg3, in the growth that favours each. So those differences needn't be site preferences. The Au prefers the site of Pd1 to that of Mg2 by 1.10 eV where the host is grown poorest in Pd, and the site of Pd1 to that of Mg2 by 0.98 eV where it is poorest in Mg. At saturation the heat on Pd1 is 0.01 eV, with chemical potentials, counted from the elements at 0 K, of −1.41 eV for Au and −1.37 eV for Pd, in equilibrium with solid Mg₂Pd from the Materials Project and solid Mg₃Au from the Materials Project. With little or no cost even then, it may dissolve far beyond the dilute limit, or form a compound that isn't listed.", "With the Au on Pd1, relaxing moves the nearest atoms: 9 Mg by 0.03 Å outwards on average. The Au stays on the site, and as nearest neighbours has 9 Mg at 2.64 to 3.13 Å. By the cell's stress and the host's bulk modulus, each atom of Au would swell the crystal by 4.2 Å³, or 22% of a mean atom's volume. This state has no moments, and no run started with one on the solute.", "On Pd2 the Au would change the volume by +3.5 Å³, and has 10 Mg at 2.77 to 3.00 Å and 2 Pd at 3.23 Å. On Mg2 it would change the volume by −7.2 Å³, and has 3 Pd at 2.83 to 3.30 Å and 10 Mg at 3.05 to 3.11 Å. On Mg1 it would change the volume by −0.6 Å³, and has 6 Mg at 2.81 Å and 6 Pd at 2.81 Å. On Mg3 it would change the volume by −4.1 Å³, and has 4 Pd at 2.71 to 3.10 Å and 8 Mg at 2.82 to 3.06 Å.", "No site between the atoms was calculated. Each cell was relaxed again after the Au had been pushed 0.3 Å off its place, so that no symmetry could hold it. That gained no more than 0.02 eV. A lower form may still have been missed. Zero-point motion and the entropy of vibrations are left out.", "The remaining notes are on the crystal's structure and ground state.", "Learned potentials relaxed some other structures of this formula and put them higher, and DFT didn't calculate them, so one may still be lower."]}, "run_times": {"this_property": ["Choice of a supercell: 1 s on 16 vCPUs (Intel Xeon).", "r²SCAN single point, 13 runs: from 17 s (28 atoms, 324 k-points) to 5.9 min (84 atoms, 108 k-points) on 16 vCPUs, summing to 34 min.", "r²SCAN relaxation in a fixed cell, 15 runs (84 atoms, 3×3×3 k-mesh): from 48 s (4 steps) to 3.2 min (5 steps) on 16 vCPUs, summing to 25 min.", "Together these used 16 vCPU-hours.", "Its runs, timed or not, include those on the perfect crystal, but not any shared ones behind its elements' energies and its competing phases."]}}